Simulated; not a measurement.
{"formula": "Rb2HgBr", "space_group": "Cmcm", "property": "plasma frequency and Fermi velocity", "method": {"name": "r²SCAN+rVV10", "program": "The DFT code and BoltzTraP2 26.3.1", "known_error": "In our tests on 28 metals, its plasma frequencies missed the measured ones by 13% in the median and were mostly too high, most of all in the magnets Fe and FeSn, at 1.7 and 2.6 times the measured."}, "notes": ["BoltzTraP2 interpolated the bands from 318 irreducible k-points. The sums over the Fermi surface are at 300 K, without spin–orbit coupling. The plasma frequency is Drude's, unscreened. All electrons are taken to have one mean free path λ, which isn't calculated. Correlations that make electrons heavier are left out."], "values": {"plasma_frequency_eV": 2.59, "rms_fermi_velocity_1e5_m_per_s": 5.06, "resistivity_times_mean_free_path_1e-16_ohm_m2": 41.6, "lowest_plasma_frequency_eV": 0.6, "highest_plasma_frequency_eV": 3.71, "resistivity_times_mean_free_path_along_best_axis_1e-16_ohm_m2": 21.9, "resistivity_times_mean_free_path_along_worst_axis_1e-16_ohm_m2": 391}, "structure": {"cell": {"a": 4.925, "b": 27.71, "c": 4.915}, "sites": [["Rb", "4c", 0, 0.0702, 0.25], ["Rb", "4c", 0, 0.3148, 0.25], ["Hg", "4c", 0, 0.4707, 0.25], ["Br", "4c", 0, 0.1923, 0.25]], "relaxed_in": "r²SCAN+rVV10", "starting_structure": "a calculated one from the Alexandria database"}, "ground_state": {"method": "r²SCAN+rVV10", "program": "dft", "energy_above_hull_meV_per_atom": 41, "magnetic_order": "none"}, "notes_on_the_results": {"notes": ["The plasma frequency is 3.71 eV along c, 2.43 along a and 0.60 along b, with a root mean square of 2.59. On their own k-mesh, these sums have 0.42 states per eV and atom at the Fermi level.", "The resistivity times λ is 21.9 × 10⁻¹⁶ Ω m² along c, 41.8 along a and 391 along b, with a harmonic mean of 41.6."]}, "run_times": {"this_property": ["r²SCAN+rVV10 single point with band energies, 5 runs (8 atoms, 128 k-points): from 11 s (bands at 60 k-points) to 35 s (bands at 318 k-points) on 16 vCPUs (Intel Xeon), summing to 2.0 min.", "BoltzTraP2, band interpolation and Boltzmann transport, 3 runs (8 atoms, 4 bands): from 2 s (318 irreducible k-points) to 3 s (128 irreducible k-points) on 4 vCPUs, summing to 8 s.", "Together these used 32 vCPU-minutes."]}}